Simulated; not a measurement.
{"formula": "Ga3Al2P3S3", "space_group": "Pmm2", "property": "point defect", "of": {"defect": "Al on Ga's site", "site": ["Ga", "2h", 0.5, 0.1678, 0.492]}, "method": {"name": "HSE06 supercell at one k-point, with the atoms held where r²SCAN left them after a search in PBEsol, and corrected for its size", "program": "VASP 6.6.1, with our DFT code for the band gap and the permittivities, and pydefect 0.10.1 for the correction"}, "notes": ["VASP then ran HSE06 on one of the defect's structures and on the perfect cell, with the atoms held. Those are the states that were stable in r²SCAN or might become so, and the hybrid hasn't tested any other charge. The valence-band top is the perfect cell's highest level, moved by r²SCAN's step from its k-point to the true top, and the gap of 2.7 eV is HSE06's by our DFT code.", "An electron that might trap itself beside it wasn't sought. Only the nearest neighbours are listed, so longer bonds may be left out.", "The remaining notes are on the crystal's structure and ground state.", "The gap in r²SCAN is typically 20 to 30% too narrow, by our tests."], "caution": "Some of these results are doubtful; see the notes after them.", "values": {"host_band_gap_eV": 2.67, "stable_charges": [0], "transition_levels": []}, "structure": {"cell": {"a": 3.784, "b": 11.364, "c": 5.423}, "sites": [["Ga", "1a", 0, 0, 0], ["Ga", "2h", 0.5, 0.1678, 0.492], ["Al", "2g", 0, 0.344, 0.9824], ["P", "1c", 0.5, 0, 0.7445], ["P", "2g", 0, 0.1737, 0.2393], ["S", "1b", 0, 0.5, 0.2175], ["S", "2h", 0.5, 0.3362, 0.7348]], "relaxed_in": "r²SCAN", "starting_structure": "a calculated one, made by putting other elements into a structure from the Materials Project or the Crystallography Open Database and relaxing it with the learned potential PET-OMat"}, "ground_state": {"method": "r²SCAN", "program": "our DFT code", "energy_above_hull_meV_per_atom": 37, "magnetic_order": "none"}, "notes_on_the_results": {"notes": ["Charges from +2 to −2 were calculated, in a supercell of 66 atoms whose images lie 10.8 Å apart. There, at one mean-value k-point, away from Γ, VASP relaxed 17 defect structures with PBEsol, and then, with r²SCAN, the best at each charge that the defect held. A relaxation stops, often at its first step in the second functional, once it is predicted to gain under 4 meV more in the first or 8 meV in the second, and that gain is counted. One that runs out of steps may have up to 50 meV left. The size correction (after Kumagai and Oba) uses a static permittivity of 8.6 to 10.1 by axis. Of two sites it is on the one that is lowest at a charge of 0, by 0.13 eV in PBEsol. Its other charges were started only there, and on another site its levels may differ.", "The defect is neutral at every Fermi level, with no level found in the gap. No positive state was found to be stable in the gap. No negative state was found to be stable in the gap.", "Counting from the valence-band top, the study from r²SCAN's energies, in the same gap, has no level in the gap.", "At a charge of 0, it has 1 S at 2.27 Å and 3 P at 2.34 Å, where Ga had 1 S at 2.32 Å and 3 P at 2.34 Å.", "HSE06 often makes so wide a gap too narrow, by a few tenths of an eV or, in the widest, by over 2 eV, so levels may lie further from one edge or both than is given, and one just inside the true gap may be missed."], "on_the_method": {"known_error": "This sort of defect wasn't checked systematically, but donors' levels deeper than 0.1 eV were 0.3 eV from measured ones on average, and anion vacancies' 0.5 eV."}}, "run_times": {"this_property": ["Our DFT code, r²SCAN single point (11 atoms, 40 k-points): 10 s on 4 vCPUs (Intel Xeon).", "Our DFT code, HSE06 single point with band energies (11 atoms, 36 k-points, bands at 4 k-points): 73 s on 16 vCPUs (Intel Xeon).", "Our DFT code, r²SCAN single point with band energies (11 atoms, 96 k-points, bands at 4 k-points): 18 s on 4 vCPUs (Intel Xeon).", "Our DFT code, r²SCAN DFPT Γ-point phonons, permittivity and Born charges with their ground state (11 atoms, 64 k-points, further k-points of its own for the field's response): 59 s on 16 vCPUs (Intel Xeon).", "pydefect, finite-size charge corrections, 14 runs: 2 to 3 s each on 4 vCPUs (AMD EPYC), summing to 29 s.", "Its runs, timed or not, include those on the perfect crystal, and the semilocal search for the defect's structures."]}}